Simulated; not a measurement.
{"material": "amorphous As₂₆Se₄₆Te₂₈", "family": "selector and phase-change alloys", "design": {"base": "Se", "second": "Te", "second_percent": 28, "third": "As", "third_percent": 26, "fourth": null, "fourth_percent": 0}, "nominal_atomic_percent": {"As": 26.0, "Se": 46.0, "Te": 28.0}, "method": "One cell of this glass, which learned potentials quenched from the melt and DFT then relaxed. One cell's values scatter about the glass's. The melts were cooled under a load, which was chosen to bring six trial glasses near their measured densities. So fast a quench leaves more disorder than a real glass has, and the composition may really crystallise or unmix. VASP then calculated the cells in r²SCAN+rVV10 at one k-point, without spin. A cell counts as relaxed if no force is over 0.15 eV/Å. A learned potential proposes how the ions follow a strain or a field, and directions in which it slides are pinned. That can leave one cell's modulus a fifth too high. The moduli are Voigt's averages, an upper bound. Neighbours are counted within 0.4 Å of the sum of their covalent radii but not across four-membered rings, and their means are over the atoms. The mean bond length averages each kind of bond's median. The formation energy is from the elements' crystals and molecules, whose runs had their own cutoff and k-meshes, with no correction. The electrons' responses are plain r²SCAN's. The spectrum is of independent electrons on a finer mesh, with the empty bands raised by HSE06's shift. Tauc's line is fitted where α is 100,000 to 400,000 per cm. The index is at 1550 nm, from that spectrum alone. The index leaves out the defects' absorption, below the Tauc gap or under 0.25 eV in r²SCAN. A nearly gapless cell's index can be a fifth from the others'.", "check_against_measurements": {"summary": "Against measurements on chalcogenide films and glasses, this method's mean error, and its root-mean-square error in a change, were: density 3% low and 4% (32 cases, and 1 with no value); Young's modulus 14% low and 20% (32 cases); index 7% high and 11% (18 cases); dielectric constant κ 4% high and 24% (8 cases, and 2 with no value); Tauc gap 22% low and 29% (27 cases). Over amorphous materials of all sorts, they were 1% high and 2% for 50 bond lengths, and 1% high and 13% for 53 coordination numbers. Between like materials the Tauc gap did no better than predicting no change. There were too few cases to judge dielectric constant κ. No formation energy or thermal conductivity was compared.", "properties": {"density": {"bar": "met", "least_change_taken_as_resolved": "10%"}, "Young's modulus": {"bar": "missed, with an error in a change of 20%, against a bar of 13% and 44% for predicting no change", "least_change_taken_as_resolved": "22%"}, "refractive index": {"bar": "missed, with an error in a change of 11%, against a bar of 3.5% and 22% for predicting no change", "least_change_taken_as_resolved": "13%"}, "mean bond length": {"bar": "missed, with an error in a change of 2.7% among films, against a bar of 2% and 22% for predicting no change", "least_change_taken_as_resolved": "4%"}, "mean coordination number": {"bar": "missed, with an error in a change of 13% (15% among films), against a bar of 10% and 69% for predicting no change", "least_change_taken_as_resolved": "17%"}}, "failed": {"Tauc gap, between like materials": "an error in a change of 29%, against a bar of 9% and 24% for predicting no change"}}, "atoms_in_the_cell": {"As": 26, "Se": 46, "Te": 28}, "density_g_per_cm3": 4.942, "youngs_modulus_gpa": 15.704, "mean_coordination": 2.36, "mean_bond_length_angstrom": 2.545, "formation_energy_ev_per_atom": 0.039, "bulk_modulus_gpa": 15.091, "shear_modulus_gpa": 5.919, "failures": [], "structure_from_the_learned_potential": {"cubic_cell_side_angstrom": 14.617, "positions_angstrom": {"As": [[4.516, 13.735, 6.759], [10.823, 11.546, 3.908], [6.45, 9.751, 13.621], [3.512, 13.96, 10.12], [8.212, 5.525, 10.646], [8.204, 9.077, 10.191], [14.39, 10.39, 10.896], [7.349, 2.181, 9.651], [11.674, 2.971, 11.305], [4.041, 2.743, 3.574], [0.101, 4.232, 6.282], [10.734, 0.273, 13.237], [0.133, 4.31, 12.833], [0.981, 9.367, 0.157], [1.767, 12.504, 1.959], [3.413, 10.722, 4.868], [10.393, 0.739, 8.459], [4.817, 6.795, 8.775], [9.983, 6.002, 13.72], [13.549, 7.441, 2.439], [3.931, 2.569, 8.4], [10.89, 1.769, 4.811], [1.764, 5.393, 3.121], [5.697, 11.453, 4.136], [1.08, 11.532, 7.886], [8.521, 11.988, 0.894]], "Se": [[10.656, 3.064, 9.042], [2.957, 3.898, 1.7], [2.089, 0.02, 11.977], [11.989, 13.723, 0.257], [11.754, 13.031, 5.491], [3.609, 13.754, 4.569], [12.372, 0.683, 11.476], [10.455, 8.354, 13.78], [2.648, 6.527, 7.721], [14.34, 12.533, 3.217], [6.76, 6.597, 0.961], [9.554, 1.161, 2.808], [9.925, 12.795, 12.163], [13.273, 5.772, 7.522], [10.601, 4.196, 4.798], [5.911, 4.78, 8.128], [6.396, 3.463, 3.461], [1.027, 11.775, 14.328], [6.907, 7.386, 11.399], [8.67, 12.641, 3.206], [8.44, 7.918, 8.142], [8.154, 2.236, 11.955], [10.469, 6.134, 11.331], [3.36, 4.231, 5.286], [6.23, 11.117, 0.983], [5.071, 2.041, 10.486], [14.488, 2.383, 14.149], [4.117, 9.202, 13.32], [4.687, 1.429, 14.47], [13.519, 9.6, 1.337], [13.801, 3.823, 10.597], [2.004, 4.842, 9.222], [2.455, 3.62, 12.449], [0.456, 9.395, 8.814], [2.812, 10.39, 2.542], [0.651, 6.408, 1.103], [13.788, 2.105, 6.955], [3.671, 8.297, 5.293], [2.718, 11.699, 9.64], [9.195, 1.059, 6.358], [12.194, 5.376, 14.494], [7.296, 4.339, 12.548], [2.153, 0.749, 8.759], [0.442, 8.004, 4.279], [8.353, 14.586, 9.602], [7.89, 14.138, 14.524]], "Te": [[14.08, 4.13, 3.74], [9.974, 8.893, 1.637], [6.12, 10.586, 9.611], [6.252, 11.868, 12.021], [11.697, 7.255, 6.166], [6.146, 5.3, 5.249], [5.101, 7.388, 2.941], [14.421, 0.502, 3.222], [9.654, 9.941, 5.66], [11.936, 2.885, 0.523], [1.002, 0.714, 5.707], [6.693, 12.233, 6.393], [3.422, 13.828, 13.936], [7.204, 9.163, 4.02], [8.744, 4.77, 6.453], [9.033, 6.327, 2.269], [0.212, 8.305, 12.444], [13.336, 9.384, 5.513], [5.726, 1.44, 6.726], [6.0, 8.306, 6.878], [11.965, 11.592, 13.087], [11.815, 9.904, 10.588], [3.321, 5.781, 11.477], [11.63, 11.697, 7.946], [6.177, 0.417, 1.6], [9.111, 3.214, 1.39], [4.038, 6.809, 14.19], [13.781, 13.155, 8.848]]}}, "structure_relaxed_by_dft": {"cubic_cell_side_angstrom": 14.543, "positions_angstrom": {"As": [[4.326, 13.845, 6.546], [10.682, 11.346, 4.085], [6.631, 9.845, 13.445], [3.528, 13.926, 9.957], [8.026, 5.403, 10.724], [8.172, 8.919, 10.238], [14.392, 10.338, 10.862], [7.397, 2.175, 9.704], [11.66, 2.958, 11.187], [3.879, 2.675, 3.498], [0.069, 4.111, 6.162], [10.688, 0.241, 13.116], [0.168, 4.217, 12.806], [1.101, 9.32, 0.121], [1.7, 12.457, 1.87], [3.132, 10.728, 4.885], [10.43, 0.695, 8.462], [4.715, 6.738, 8.767], [9.867, 5.933, 13.745], [13.375, 7.455, 2.318], [3.997, 2.67, 8.399], [10.867, 1.856, 4.806], [1.538, 5.328, 3.021], [5.338, 11.642, 4.174], [1.029, 11.418, 7.738], [8.634, 11.914, 0.985]], "Se": [[10.648, 3.055, 8.947], [2.73, 3.779, 1.657], [2.084, 14.476, 11.845], [11.958, 13.662, 0.217], [11.697, 12.903, 5.534], [3.783, 13.789, 4.185], [12.29, 0.614, 11.296], [10.399, 8.278, 13.685], [2.569, 6.324, 7.695], [14.186, 12.396, 3.134], [6.846, 6.662, 1.098], [9.437, 1.162, 2.895], [9.978, 12.634, 11.92], [13.373, 5.724, 7.521], [10.54, 4.278, 4.842], [5.845, 4.774, 8.091], [6.208, 3.471, 3.355], [1.102, 11.698, 14.145], [6.756, 7.313, 11.438], [8.59, 12.54, 3.322], [8.286, 7.76, 8.167], [8.181, 2.197, 11.989], [10.293, 6.026, 11.329], [3.287, 4.158, 5.306], [6.457, 10.829, 1.082], [5.095, 2.109, 10.491], [14.321, 2.209, 13.977], [4.261, 9.341, 13.116], [4.766, 1.558, 14.475], [13.434, 9.517, 1.083], [13.816, 3.801, 10.526], [2.12, 4.508, 9.086], [2.499, 3.509, 12.513], [0.499, 9.309, 8.781], [2.885, 10.397, 2.484], [0.591, 6.372, 1.034], [13.71, 1.967, 6.887], [3.525, 8.395, 5.397], [2.829, 11.679, 9.338], [9.217, 1.041, 6.342], [12.087, 5.225, 14.422], [7.208, 4.238, 12.682], [2.179, 0.867, 8.651], [0.373, 8.071, 4.122], [8.381, 14.479, 9.615], [7.828, 13.973, 14.52]], "Te": [[13.784, 4.088, 3.675], [10.174, 8.939, 1.646], [6.261, 10.64, 9.632], [6.453, 12.091, 11.984], [11.688, 7.246, 6.345], [5.867, 5.301, 5.139], [5.151, 7.468, 2.925], [14.169, 0.429, 3.085], [9.523, 9.832, 5.96], [11.79, 2.727, 0.529], [0.908, 0.67, 5.526], [6.641, 12.546, 6.27], [3.477, 13.89, 13.843], [7.139, 9.338, 4.195], [8.569, 4.808, 6.326], [9.093, 6.497, 2.363], [0.64, 8.264, 12.27], [13.271, 9.382, 5.516], [5.75, 1.443, 6.683], [5.853, 8.41, 6.874], [11.851, 11.413, 13.073], [11.826, 9.762, 10.559], [3.464, 5.639, 11.524], [11.549, 11.592, 8.024], [6.027, 0.241, 1.666], [9.008, 3.108, 1.353], [3.934, 6.985, 14.05], [13.784, 13.031, 8.844]]}}, "run_times": ["melt and quench on a learned NEP in LAMMPS, and an anneal on PET-MAD-S 1.6, 6 runs (100 atoms): 668 to 1,091 s each on 4 vCPUs (AMD EPYC, Intel Xeon).", "r²SCAN+rVV10 relaxation in VASP, 6 runs (100 atoms): 685 to 2,432 s each on 16 vCPUs (AMD EPYC, Intel Xeon).", "r²SCAN response to a field in VASP (100 atoms): 2,535 s on 16 vCPUs (Intel Xeon).", "r²SCAN+rVV10 force constants in VASP (100 atoms): 778 s on 16 vCPUs (AMD EPYC).", "r²SCAN+rVV10 elastic constants in VASP, 6 runs (100 atoms): 889 to 1,461 s each on 16 vCPUs (AMD EPYC).", "HSE06 levels in VASP, 4 runs (100 atoms): 225 to 310 s each on 16 vCPUs (AMD EPYC).", "r²SCAN optical spectrum in VASP, 4 runs (100 atoms): 630 to 842 s each on 16 vCPUs (AMD EPYC).", "r²SCAN response to a field in VASP, with no result, 3 runs: 66 to 12,609 s each on 16 vCPUs (AMD EPYC, Intel Xeon)."]}